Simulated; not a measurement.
{"formula": "LaZrF7", "space_group": "P2_1", "property": "band gap under pressure", "method": {"name": "r²SCAN, from cells of slightly less and more volume with the shape and atoms relaxed, at 0 K", "program": "dft", "known_error": "In our tests of r²SCAN on nine mostly stiff crystals without moments, the gap's dE/d ln V was on average 1.0 eV from the measured one and its dE/dP 7 meV per GPa, though a soft crystal's error per GPa can be many times that."}, "notes": ["The remaining notes are on the crystal's structure and ground state.", "The gap of a halide in r²SCAN is typically 25 to 35% too narrow, by our tests."], "caution": "Some of these results are doubtful; see the notes after them.", "structure": {"cell": {"a": 6.36, "b": 5.91, "c": 8.548, "beta": 102.51}, "sites": [["La", "2a", 0.1581, 0, 0.1877], ["Zr", "2a", 0.3103, 0.0101, 0.7234], ["F", "2a", 0.0711, 0.7832, 0.7127], ["F", "2a", 0.0617, 0.6778, 0.0288], ["F", "2a", 0.1028, 0.2722, 0.7074], ["F", "2a", 0.2636, 1.0009, 0.4834], ["F", "2a", 0.3536, 0.019, 0.9637], ["F", "2a", 0.4579, 0.7449, 0.2696], ["F", "2a", 0.4552, 0.2734, 0.2564]], "relaxed_in": "r²SCAN", "starting_structure": "a calculated one from the Materials Project"}, "values": {"gap_slope_with_pressure_meV_per_GPa": null, "gap_slope_with_log_volume_eV": null, "least_direct_gap_slope_with_log_volume_eV": null, "hydrostatic_bulk_modulus_GPa": null}, "ground_state": {"method": "r²SCAN", "program": "dft", "energy_above_hull_meV_per_atom": 33, "band_gap_eV": 7.03, "magnetic_order": "none"}, "notes_on_the_results": {"notes": ["Under pressure the structure rearranges, with atoms moving by up to 0.16 Å, so the numbers that follow may be far off, and don't count as results. With 2% less and more volume (steps of 0.02 in ln V), and the shape and atoms relaxed, the pressure changes by +0.70 and −0.83 GPa, which is a bulk modulus of 38.2 GPa. Each 1% of volume changes a by −0.02%, b by 0.78% and c by 0.28%, and the angles too. The r²SCAN gap changes by +57 meV when squeezed and by −63 meV when stretched, so dE/d ln V is −3.00 eV and dE/dP is 78.5 meV per GPa. The least direct gap changes by +63 meV when squeezed and by −67 meV when stretched, so its dE/d ln V is −3.25 eV and its dE/dP is 85.0 meV per GPa."]}, "run_times": {"this_property": ["r²SCAN relaxation in a fixed cell, 9 runs (18 atoms, 120 k-points): from 13 s (1 step) to 41 s (5 steps) on 16 vCPUs (AMD EPYC), summing to 4.7 min.", "r²SCAN single point with band energies, 3 runs (18 atoms, 36 k-points, bands at 50 k-points): 11 to 14 s each on 16 vCPUs (AMD EPYC), summing to 39 s.", "Together these used 85 vCPU-minutes."]}}